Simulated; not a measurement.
{"formula": "Ba2Zn2ClF7", "space_group": "P2_1/m", "property": "Seebeck coefficient against doping and temperature", "of": {"carriers": "holes"}, "method": {"name": "Boltzmann equation at a constant relaxation time, on HSE06's bands with spin–orbit coupling, as our own script fitted them to its levels and r²SCAN's", "program": "The DFT code and BoltzTraP2 26.3.1", "known_error": "In our only tests with gaps over 1 eV in r²SCAN, on three oxides and TiCoSb, whose gaps reach 2.2 eV, it fell short of all 14 measured coefficients, typically by a third."}, "notes": ["BoltzTraP2 interpolated the bands from 684 k-points that symmetry leaves distinct, and misses further points near the edges by about 8 meV.", "Each mass is that of one parabolic band with as many holes and the same conductivity or Seebeck coefficient.", "The values without an axis are for grains of all orientations side by side. In so low a symmetry the axes are the conductivity's principal ones, which are found anew at each doping and temperature.", "While one sign of carrier conducts, the coefficient depends on how the relaxation time changes with energy, and not on its length. The second set of values has scattering in proportion to the density of states, which in doped crystals missed measurements by more, nearly always falling short, and sometimes had the wrong sign.", "The highest power factor is sought among the dopings of 10¹⁷ to 10²¹ per cm³ that give the coefficient the carriers' own sign, and leave the Fermi level within 0.5 eV of the gap.", "Doping only moves the Fermi level in the static crystal's bands, which is crude at 10²¹ per cm³. Phonon drag and polarons are left out, and whether the crystal can be so doped or so heated isn't calculated.", "The remaining notes are on the crystal's structure and ground state.", "The gap of a halide in r²SCAN is typically 25 to 35% too narrow, by our tests."], "caution": "Some of these results are doubtful; see the notes after them.", "structure": {"cell": {"a": 7.668, "b": 5.797, "c": 8.923, "beta": 106.9}, "sites": [["Ba", "2e", 0.1662, 0.25, 0.4107], ["Ba", "2e", 0.2017, 0.25, 0.9267], ["Zn", "2e", 0.6724, 0.25, 0.2662], ["Zn", "2e", 0.6851, 0.25, 0.8281], ["Cl", "2e", 0.62, 0.25, 0.5311], ["F", "2e", 0.7544, 0.25, 0.0678], ["F", "4f", 0.1271, 0.5075, 0.1587], ["F", "4f", 0.1396, 0.5014, 0.6549], ["F", "4f", 0.493, 0.0024, 0.1702]], "relaxed_in": "r²SCAN", "starting_structure": "a measured one from the Crystallography Open Database"}, "values": {"seebeck_coefficient_microvolt_per_K": null}, "ground_state": {"method": "r²SCAN", "program": "dft", "energy_above_hull_meV_per_atom": 0, "magnetic_order": "none"}, "notes_on_the_results": {"notes": ["The fit to HSE06's levels misses by more than our check allows. So the figures are only a guide, and aren't counted as this crystal's values.", "The bands are r²SCAN's, corrected by a fit to HSE06's own levels at 60 k-points. Near the edges the fit misses a point that is left out of it by about 63 meV, on average.", "The bands have a gap of 6.30 eV, against a gap of 5.24 eV in r²SCAN with spin–orbit coupling.", "Within 0.3 eV of their top, the valence bands have maxima at a point near k = (0.44, 0, −0.33) (2 valleys) and at a point near k = (0.1, 0, −0.02) (2 valleys, 0.02 eV lower). Here k is in the reciprocal axes of the conventional cell. Near the valence band's top the fit misses one of HSE06's own levels by 138 meV, so a valley there may be only the fit's, and the holes' masses and coefficients may be well off. Valleys with a barrier of under 15 meV between them count as one."]}, "run_times": {"this_property": ["r²SCAN+SOC single point with band energies, 15 runs (24 atoms, 24 k-points): from 16 s (bands at 6 k-points) to 2.1 min (bands at 65 k-points) on 16 vCPUs, summing to 12 min.", "Gaussian-process model of a hybrid's correction to the bands, 5 runs: 2 to 9 s each on 4 vCPUs (Intel Xeon), summing to 28 s.", "HSE06+SOC single point with band energies, 8 runs (24 atoms, 12 k-points, light settings): from 48 s (bands at 6 k-points) to 2.4 min (bands at 9 k-points) on 32 vCPUs, summing to 15 min.", "BoltzTraP2, band interpolation and Boltzmann transport (24 atoms, 9 bands, 684 irreducible k-points): 19 s on 4 vCPUs (Intel Xeon).", "BoltzTraP2, band interpolation and search for valleys (24 atoms, 9 bands, 684 irreducible k-points): 15 s on 4 vCPUs (Intel Xeon).", "Together these used 11 vCPU-hours."]}}